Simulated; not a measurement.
{"formula": "La2PbSb", "space_group": "Cmcm", "property": "optical response and colour of a metal", "method": {"name": "r²SCAN+rVV10", "program": "dft", "known_error": "In our tests on 21 metals, its reflectance near 633 nm missed the measured one by 4 percentage points in the median, but by 19 to 28 in copper, TiN and AuAl₂, and in an earlier test by 38 in VN."}, "notes": ["The spectrum is that of independent particles, without local fields or spin–orbit coupling. The free electrons' damping isn't calculated, but taken as 0.1 eV. The transitions between bands are smeared by 0.1 eV, and their lifetimes, which would smooth peaks and dips, are left out.", "A reflectance is a flat surface's at normal incidence, and the colour is that of its mirror reflection in daylight. They and ε are means over polarisations. The film is free-standing and has that mean ε, and the sunlight is AM1.5G. The sphere is far smaller than the wavelength, and a value for a range is a mean over photon energy. The dip is the lowest clear local minimum from 390 to 750 nm, and its place is only rough.", "r²SCAN+rVV10 misplaces the f levels of La, so the transitions from or to them are unreliable.", "The lowest plasmon is taken as the first energy at which ε₁ rises through zero with an ε₂ under 2, or under 5 if that zero is sharp. The strongest peak of energy loss can lie far higher. Over 8 eV ε₁ often grazes zero, so the plasmon can be many eV wide, and another zero could have counted. Its energy hasn't been tested against measurement."], "structure": {"cell": {"a": 4.716, "b": 25.314, "c": 4.573}, "sites": [["La", "4c", 0, 0.0636, 0.25], ["La", "4c", 0, 0.3142, 0.25], ["Pb", "4c", 0, 0.4538, 0.25], ["Sb", "4c", 0, 0.1877, 0.25]], "relaxed_in": "r²SCAN+rVV10", "starting_structure": "a calculated one from the Alexandria database"}, "values": {"unscreened_plasma_energy_of_free_electrons_eV": 2.18, "least_unscreened_plasma_energy_over_polarisations_eV": 1.77, "polarisation_of_plasmon_and_onset": "along c", "lowest_plasmon_eV": 12.06, "interband_onset_eV": null, "reflectance_percent": {"450 nm": 43, "550 nm": 40, "633 nm": 43, "650 nm": 44}, "permittivity_at_633_nm": {"ε1": 7.0, "ε2": 14}, "dip_in_reflectance": {"wavelength_nm": 530, "reflectance_percent": 40}, "interband_ε2": {"0.5 eV": 18, "0.75 eV": 17, "1 eV": 15, "1.25 eV": 13, "1.5 eV": 11, "2 eV": 14, "3 eV": 13, "5 eV": 9.1}, "colour_CIELAB": {"L*": 70, "a*": 3, "b*": -2, "C*": 4}, "sunlight_absorbed_by_an_opaque_piece_percent": 57, "daylight_through_a_10_nm_film_percent": 33, "width_of_hyperbolic_range_eV": 0.0, "absorption_of_a_small_sphere_in_water_um2_per_um3": {"400 to 700 nm": 13, "700 to 1350 nm": 5.5}, "mean_interband_ε2_from_800_to_2500_nm": 15}, "ground_state": {"method": "r²SCAN+rVV10", "program": "dft", "energy_above_hull_meV_per_atom": 3, "magnetic_order": "none"}, "notes_on_the_results": {"notes": ["The free electrons' plasma energy is 2.18 eV (1.8 along a, 1.8 along b and 2.8 along c). The plasmon is given for light polarised along c, where the crystal conducts best. That polarisation's ε₁ first rises through zero at 0.57 eV, but with an ε₂ of 17 that is too damped to count as a plasmon. The lowest zero that is sharp, or has little loss, is the plasmon at 12.06 eV.", "Up to 8 eV, the mean ε₂ of the transitions between bands has a local peak of 15 at 1.8 eV. For light polarised along c, the ε₂ of the transitions between bands is already over 1 at 0.3 eV, the lowest energy that is looked at, so no onset is given. A clear window, in which it stays under 1 just above the plasmon, is looked for only where the plasmon lies under 5 eV.", "At 633 nm, depending on the polarisation, it reflects 37% along a, 47% along b and 45% along c, a contrast of 10 points.", "The absorption of a small sphere of it in water has no strong, clear peak between 0.5 and 5 eV, but rises to 54 μm² per μm³ by 5 eV. The sphere's plasmon needs ε₁ near −3.5 and a small ε₂.", "From 3.31 eV to 4.29 eV, ε₁ is negative for one polarisation and positive for another, and that is the widest of several such stretches. But to count as hyperbolic it has to be larger in size than ε₂ in both, and no such range is 0.05 eV wide. Within that stretch it comes nearest at 3.51 eV, where ε is 0.98 + 12i along a, −1.6 + 12i along b and 1.7 + 12i along c."]}, "run_times": {"this_property": ["r²SCAN+rVV10 single point with independent-particle optics (8 atoms, 270 k-points, 173 bands, k·p interpolation between the k-points): 3.0 min on 4 vCPUs (Intel Xeon)."]}}